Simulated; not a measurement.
{"formula": "Cs2U3O8(TeO3)2", "space_group": "P-1", "property": "electronic permittivity and Born charges", "method": {"name": "HSE06 perturbation theory, with the ions held, on the structure from r²SCAN", "program": "dft", "known_error": "In our tests of HSE06 on 19 crystals without moments, the electronic permittivity was typically 2% from the measured one, and at worst 35% too low, but no tested crystal had Pa or a heavier actinide."}, "notes": ["The indices and the reflectance, at normal incidence, hold well below the gap and above the vibrations, and the polarisability is by Clausius and Mossotti's relation. A single permittivity is a mean over directions, and the single index and the reflectance follow from the mean electronic permittivity. The principal indices are listed lowest first, and the birefringence is their spread.", "Tensors have x along a and y in the plane of a and b, and a Born tensor is that of the atom at its site's listed position, with a row for each direction of the field. An element's sites are numbered in the structure's order.", "The structure's stability wasn't tested in HSE06.", "The values leave out spin–orbit coupling.", "The remaining notes are on the crystal's structure and ground state.", "Where empty 5f levels set the gap, that in r²SCAN can be far narrower than a hybrid functional's, and we haven't tested it against measurement.", "With spin–orbit coupling a gap in r²SCAN is usually too narrow, so it needn't be nearer the real one than the gap without."], "structure": {"cell": {"a": 7.017, "b": 7.662, "c": 8.616, "alpha": 110.48, "beta": 100.01, "gamma": 99.36}, "sites": [["Cs", "2i", 0.2964, 0.63, 0.1797], ["U", "1a", 0, 0, 0], ["U", "2i", 0.3983, 0.8213, 0.7713], ["Te", "2i", 0.1507, 0.3222, 0.4692], ["O", "2i", 0.033, 0.7722, 0.7461], ["O", "2i", 0.0388, 0.1898, 0.9199], ["O", "2i", 0.2013, 0.581, 0.4991], ["O", "2i", 0.3192, 0.9921, 0.0258], ["O", "2i", 0.3582, 0.2573, 0.3701], ["O", "2i", 0.3742, 0.0046, 0.6876], ["O", "2i", 0.3999, 0.6186, 0.8364]], "relaxed_in": "r²SCAN", "starting_structure": "a measured one from the Crystallography Open Database"}, "values": {"electronic_permittivity": 3.16, "refractive_index": 1.78, "principal_refractive_indices": [1.645, 1.815, 1.868], "birefringence": 0.223, "reflectance_below_the_gap": 0.078, "electronic_polarisability_Å3_per_formula_unit": 41.5, "electronic_permittivity_tensor": [[3.47, -0.07, -0.02], [-0.07, 2.92, 0.29], [-0.02, 0.29, 3.1]], "born_charges_e": [{"site": "Cs", "mean": 1.4, "tensor": [[1.19, -0.02, -0.01], [-0.02, 1.72, -0.2], [-0.01, -0.24, 1.28]]}, {"site": "U1", "mean": 5.4, "tensor": [[6.68, -0.45, -0.27], [-0.22, 4.98, 0.25], [-0.71, 0.24, 4.53]]}, {"site": "U2", "mean": 5.72, "tensor": [[6.23, 0.17, -0.28], [-0.06, 5.23, 0.9], [0.23, 0.76, 5.7]]}, {"site": "Te", "mean": 3.36, "tensor": [[4.18, -0.59, 0.09], [-0.44, 2.66, 0.86], [-0.19, 1.29, 3.25]]}, {"site": "O1", "mean": -2.06, "tensor": [[-2.45, 0.07, -0.62], [-0.08, -0.75, -1.07], [-0.18, -0.56, -2.97]]}, {"site": "O2", "mean": -1.42, "tensor": [[-0.86, 0.01, -0.02], [-0.02, -2.48, 0.5], [0, 0.51, -0.9]]}, {"site": "O3", "mean": -1.99, "tensor": [[-1.8, 0.25, -0.3], [-0.08, -2.16, -0.65], [-0.05, -1.57, -2.02]]}, {"site": "O4", "mean": -2.69, "tensor": [[-4.26, -0.07, -0.12], [-0.14, -0.93, -0.99], [-0.36, -0.81, -2.87]]}, {"site": "O5", "mean": -2.12, "tensor": [[-3.86, 0.11, 1.56], [0.59, -0.77, -0.46], [1.08, -0.19, -1.73]]}, {"site": "O6", "mean": -1.42, "tensor": [[-0.84, 0.3, -0.19], [0.11, -2.41, 0.54], [-0.16, 0.66, -0.99]]}, {"site": "O7", "mean": -1.49, "tensor": [[-0.86, -0.01, 0.04], [0.26, -2.59, 0.44], [-0.02, 0.02, -1.03]]}]}, "ground_state": {"method": "r²SCAN", "program": "dft", "energy_above_hull_meV_per_atom": 0, "magnetic_order": "none"}, "run_times": {"this_property": ["HSE06 single point (21 atoms, 12 k-points): 98 s on 16 vCPUs (AMD EPYC).", "HSE06 DFPT permittivity and Born charges with their ground state (21 atoms, 12 k-points): 5.8 min on 32 vCPUs (Intel Xeon).", "Together these used 3.5 vCPU-hours."]}}